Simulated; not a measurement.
{"material": "amorphous SiO₂/largely crystalline HfO₂ with an oxide layer of 75% Ta and 25% Sn", "family": "dipole layers between amorphous silica and largely crystalline hafnia", "design": {"dopant": "Ta", "codopant": "Sn", "share": 25}, "added_cations_1e14_per_cm2": {"Sn": 1.81, "Ta": 5.44}, "method": "Learned potentials made this structure. NEP89 quenched the two films, and PET-MAD relaxed them, and then, with every mass set to 25 u, melted the middle of the stack at 5000 K, held it at 3200 K for 4.5 ps, cooled it to 1400 K in 9 ps and then to 100 K, and relaxed it. r²SCAN at 500 eV (PAW, Γ point, dipole correction) then relaxed it for up to 12 steps, towards 0.12 eV/Å. Atoms tagged 0 stayed where the potentials put them, and those tagged 2 moved as one body. The undoped stacks' and crystalline oxides' values were calculated beforehand in the DFT code, with the same PAW files. A threshold shift is the vacuum step of a blank, which is the same stack with a layer of HfO₂, less this stack's.", "check_against_measurements": "This method missed its check: for six elements, differences between mean shifts were 0.32 V off, where 0.25 was allowed and predicting no change gives 0.44. That supports a large change's direction, and not its size. The other quantities are unchecked. No measured shift was compared for Sn.", "limits": "There is no silicon channel, gate metal or fixed charge, and the layer was put at the interface by hand. The potentials have no explicit long-range electrostatics. PET-MAD's energies favour large dipoles more than r²SCAN's do, so it probably exaggerates differences between layers. The slab's free faces can set its gap. The melt's height is fixed by an assumed volume for each oxide, which the added thickness mostly repeats.", "note": "This is one small glass. Its step scatters from glass to glass by 0.6 to 1.2 V, depending on the layer, so only the mean of many is a prediction. A state's shares are as the DFT code divides it among the atoms, and another division would give other shares.", "zero_of_the_shifts": "The blank only adds HfO₂ to HfO₂, which should shift nothing, yet its vacuum step lies 0.26 ± 0.05 V from that of the stack with no layer, for an unknown cause. So the zero of these shifts is unsure by about that much, and those from the blank were mostly more negative than the measured ones. This layer's mean shift is negative from the blank and positive from the stack with no layer, so the calculation doesn't show which way it moves a threshold.", "threshold_shift_of_all_cells_V": {"mean": -0.155, "standard_error": 0.073, "cells": 118, "mean_from_the_stack_with_no_layer": 0.145}, "left_out_of_the_mean_because": "the gap was under 0.2 eV", "r2SCAN": {"vacuum_step_hafnia_less_silica_eV": -2.665, "slab_gap_eV": 0.032, "highest_filled_state_shares": {"O": 0.95, "Si": 0.04, "Hf": 0.0, "Sn": 0.0, "Ta": 0.0}, "lowest_empty_state_shares": {"O": 0.5, "Si": 0.04, "Hf": 0.01, "Sn": 0.32, "Ta": 0.13}, "threshold_shift_V": 0.77, "largest_force_left_eV_per_angstrom": 0.092, "dopants": {"Sn": {"effective_coordination_number": 4.82, "oxygen_bond_angstrom": 2.035, "share_of_its_oxygens_on_Si": 0.4, "share_of_its_oxygens_on_Hf": 0.3}, "Ta": {"effective_coordination_number": 4.92, "oxygen_bond_angstrom": 1.928, "share_of_its_oxygens_on_Si": 0.33, "share_of_its_oxygens_on_Hf": 0.41}}, "Si_O_Si_bridges": 41, "oxygens_on_one_Si": 14, "O_O_bonds": 0}, "structure_from_the_learned_potentials": {"cell_angstrom": [10.5, 10.5, 30.0], "elements": "O O O O Si Si O Si Si Si Si O O Si O O O O Si O O O Si O O O Si Si O Si Si Si Si O O O O Si O O O Si O Si O O O O Si O O O O O O Si Si O Si O O O O O Si O O O O Si O O Hf O O O O O O O O O O O O O O Hf O Hf O Hf O O Hf O O O O O Hf Hf O Hf O O O O O Hf O Hf Hf Hf O Hf O Hf O Hf O O O O O O Hf Hf Hf O Hf O O O Hf Hf Hf O O O O Hf Hf O O O O O O Sn O O O Ta O O Sn Ta O Ta O O O O Ta Ta Ta O O O O", "tags": "111001101011111101001001001001000101011101111011100000110100111010100101112111121122211222112212121121212222222112221212121211122212112121121112111111111111111111111111111", "positions_angstrom": [[2.368, 0.574, 10.412], [1.871, 5.543, 13.968], [10.256, 6.973, 12.943], [1.158, 9.436, 7.445], [10.282, 9.322, 8.251], [8.711, 5.921, 16.069], [5.011, 9.544, 13.932], [3.871, 9.848, 6.759], [1.388, 1.617, 11.264], [7.702, 5.45, 6.711], [3.782, 0.21, 9.636], [5.704, 6.886, 13.777], [1.444, 5.567, 11.311], [8.675, 9.898, 13.8], [5.436, 7.263, 11.32], [1.793, 3.083, 10.704], [6.388, 6.367, 6.511], [4.152, 4.154, 15.338], [8.786, 3.986, 9.104], [4.925, 8.612, 6.589], [10.287, 4.476, 9.503], [4.45, 1.598, 9.081], [5.206, 7.167, 7.272], [7.356, 8.764, 10.267], [5.641, 7.363, 8.837], [8.546, 9.056, 5.671], [6.053, 8.354, 14.38], [4.771, 2.083, 7.567], [7.656, 3.997, 5.976], [1.311, 4.509, 10.062], [1.164, 9.407, 5.833], [3.706, 4.853, 8.167], [9.131, 0.048, 6.074], [4.832, 4.779, 9.308], [3.899, 6.18, 7.232], [8.158, 3.417, 10.456], [9.299, 10.493, 7.704], [8.959, 5.956, 13.092], [10.218, 1.709, 11.207], [5.938, 8.226, 15.982], [9.624, 7.906, 7.791], [8.554, 9.791, 10.591], [0.996, 10.042, 16.569], [8.611, 2.004, 11.097], [4.853, 9.676, 10.385], [0.422, 7.996, 5.425], [1.735, 1.2, 12.789], [8.25, 5.924, 14.531], [6.108, 6.229, 12.322], [3.931, 3.467, 7.336], [6.352, 2.299, 7.435], [4.395, 0.877, 6.524], [0.125, 0.099, 5.368], [2.744, 9.601, 5.574], [8.028, 0.787, 10.211], [4.608, 0.461, 14.636], [9.46, 7.758, 6.155], [8.796, 9.974, 12.199], [7.792, 2.586, 6.782], [8.871, 6.288, 5.935], [9.66, 4.609, 16.265], [9.952, 4.638, 12.877], [7.593, 8.708, 14.029], [8.246, 1.367, 5.792], [5.786, 8.321, 10.134], [8.867, 2.793, 7.993], [4.898, 1.678, 13.561], [2.251, 5.004, 8.866], [7.91, 5.144, 8.316], [0.775, 5.66, 12.761], [3.472, 9.816, 8.347], [9.988, 9.413, 9.871], [1.997, 2.553, 19.398], [0.587, 9.192, 21.06], [1.48, 9.439, 24.63], [4.584, 5.879, 16.982], [1.817, 5.424, 16.966], [8.395, 4.299, 19.039], [5.854, 4.363, 18.808], [6.722, 5.94, 24.632], [8.539, 7.625, 18.955], [0.473, 3.849, 18.679], [1.794, 7.688, 22.813], [9.537, 9.444, 24.58], [9.534, 5.948, 24.587], [1.842, 2.234, 17.248], [0.477, 2.352, 20.721], [5.575, 0.691, 24.201], [4.324, 4.198, 22.62], [8.166, 5.944, 23.11], [3.343, 9.495, 20.948], [4.487, 7.813, 20.506], [4.324, 0.691, 22.615], [7.05, 4.193, 22.817], [7.226, 6.001, 19.255], [7.049, 0.692, 22.816], [3.171, 6.032, 20.934], [4.28, 5.951, 24.578], [8.451, 5.963, 20.954], [7.352, 5.712, 16.979], [5.578, 4.192, 24.204], [4.531, 0.674, 20.555], [7.048, 7.692, 22.819], [4.537, 4.349, 20.509], [1.798, 0.691, 22.812], [9.577, 0.692, 22.626], [9.536, 2.442, 24.581], [6.723, 9.442, 24.632], [1.795, 4.195, 22.807], [2.912, 9.44, 23.096], [4.281, 9.443, 24.569], [10.25, 0.34, 20.62], [10.043, 8.814, 17.422], [0.332, 0.69, 24.207], [9.576, 4.195, 22.627], [5.574, 7.692, 24.205], [9.149, 1.858, 17.229], [0.332, 4.191, 24.208], [5.73, 6.073, 20.652], [0.33, 7.689, 24.211], [8.448, 9.41, 20.998], [1.479, 5.937, 24.631], [3.387, 7.371, 18.814], [1.479, 2.444, 24.624], [3.829, 9.556, 17.477], [3.198, 2.446, 21.028], [7.107, 2.683, 19.245], [2.915, 5.942, 23.099], [8.164, 9.442, 23.109], [4.282, 2.443, 24.569], [9.773, 4.074, 20.504], [6.723, 2.442, 24.628], [5.954, 7.798, 18.685], [0.388, 2.302, 15.149], [8.167, 2.442, 23.107], [9.948, 7.638, 20.538], [2.914, 2.444, 23.094], [5.652, 2.49, 20.584], [8.406, 2.447, 20.847], [9.577, 7.689, 22.626], [0.485, 5.824, 20.494], [1.903, 5.989, 19.038], [7.428, 9.396, 19.219], [4.324, 7.691, 22.616], [5.631, 4.645, 12.365], [5.628, 0.665, 15.883], [1.423, 0.464, 19.109], [6.763, 3.643, 14.761], [3.747, 1.317, 18.765], [5.825, 4.341, 16.536], [6.768, 2.699, 17.135], [8.093, 0.662, 14.718], [9.518, 7.262, 16.348], [2.488, 0.376, 17.535], [7.672, 2.176, 12.467], [3.085, 4.264, 19.112], [1.109, 0.574, 14.535], [7.432, 0.889, 16.516], [7.725, 6.158, 12.074], [2.956, 5.641, 15.557], [10.188, 9.711, 14.358], [5.79, 9.576, 20.457], [8.023, 9.657, 17.015], [3.264, 7.512, 15.7], [4.552, 7.81, 17.185], [0.001, 3.046, 16.831], [6.175, 3.036, 13.191], [3.061, 0.507, 15.262], [9.466, 10.116, 18.915], [6.874, 0.754, 18.601], [0.638, 7.681, 18.683]]}, "structure_after_r2SCAN": {"cell_angstrom": [10.5, 10.5, 30.0], "elements": "O O O O Si Si O Si Si Si Si O O Si O O O O Si O O O Si O O O Si Si O Si Si Si Si O O O O Si O O O Si O Si O O O O Si O O O O O O Si Si O Si O O O O O Si O O O O Si O O Hf O O O O O O O O O O O O O O Hf O Hf O Hf O O Hf O O O O O Hf Hf O Hf O O O O O Hf O Hf Hf Hf O Hf O Hf O Hf O O O O O O Hf Hf Hf O Hf O O O Hf Hf Hf O O O O Hf Hf O O O O O O Sn O O O Ta O O Sn Ta O Ta O O O O Ta Ta Ta O O O O", "tags": "111001101011111101001001001001000101011101111011100000110100111010100101112111121122211222112212121121212222222112221212121211122212112121121112111111111111111111111111111", "positions_angstrom": [[2.421, 0.522, 10.428], [1.998, 5.332, 13.993], [10.377, 6.828, 13.036], [1.158, 9.436, 7.445], [10.282, 9.322, 8.251], [8.865, 5.683, 16.086], [5.208, 9.377, 13.976], [3.871, 9.848, 6.759], [1.456, 1.593, 11.235], [7.702, 5.45, 6.711], [3.826, 0.187, 9.632], [5.854, 6.744, 13.781], [1.517, 5.494, 11.336], [8.854, 9.738, 13.808], [5.562, 7.207, 11.341], [1.822, 3.043, 10.642], [6.388, 6.367, 6.511], [4.324, 3.873, 15.359], [8.786, 3.986, 9.104], [4.925, 8.612, 6.589], [10.286, 4.466, 9.538], [4.45, 1.598, 9.081], [5.206, 7.167, 7.272], [7.4, 8.728, 10.274], [5.641, 7.363, 8.837], [8.546, 9.056, 5.671], [6.246, 8.183, 14.412], [4.771, 2.083, 7.567], [7.656, 3.997, 5.976], [1.334, 4.485, 10.046], [1.164, 9.407, 5.833], [3.706, 4.853, 8.167], [9.131, 0.048, 6.074], [4.806, 4.791, 9.311], [3.899, 6.18, 7.232], [8.192, 3.371, 10.462], [9.299, 10.493, 7.704], [9.074, 5.815, 13.122], [10.287, 1.647, 11.214], [6.113, 8.005, 16.014], [9.624, 7.906, 7.791], [8.6, 9.743, 10.608], [1.201, 9.745, 16.64], [8.692, 1.974, 11.102], [4.892, 9.641, 10.382], [0.422, 7.996, 5.425], [1.854, 1.268, 12.777], [8.367, 5.741, 14.564], [6.227, 6.124, 12.299], [3.931, 3.467, 7.336], [6.352, 2.299, 7.435], [4.395, 0.877, 6.524], [0.125, 0.099, 5.368], [2.744, 9.601, 5.574], [8.07, 0.743, 10.269], [4.823, 0.293, 14.686], [9.46, 7.758, 6.155], [8.884, 9.862, 12.214], [7.792, 2.586, 6.782], [8.871, 6.288, 5.935], [9.8, 4.367, 16.283], [10.064, 4.498, 12.894], [7.79, 8.539, 14.084], [8.246, 1.367, 5.792], [5.828, 8.284, 10.138], [8.867, 2.793, 7.993], [5.082, 1.507, 13.612], [2.251, 5.004, 8.866], [7.91, 5.144, 8.316], [0.889, 5.52, 12.8], [3.472, 9.816, 8.347], [10.028, 9.398, 9.873], [2.194, 2.277, 19.429], [0.794, 8.928, 21.093], [1.703, 9.16, 24.663], [4.77, 5.609, 16.968], [1.999, 5.084, 16.979], [8.599, 4.04, 19.083], [6.048, 4.102, 18.851], [6.946, 5.662, 24.666], [8.738, 7.356, 18.982], [0.686, 3.615, 18.735], [2.018, 7.41, 22.846], [9.761, 9.165, 24.614], [9.757, 5.669, 24.621], [2.039, 1.996, 17.284], [0.687, 2.103, 20.774], [5.798, 0.412, 24.235], [4.548, 3.92, 22.653], [8.39, 5.666, 23.144], [3.555, 9.212, 20.987], [4.69, 7.537, 20.526], [4.548, 0.412, 22.648], [7.274, 3.914, 22.85], [7.429, 5.742, 19.288], [7.272, 0.414, 22.85], [3.38, 5.757, 20.972], [4.504, 5.672, 24.611], [8.662, 5.701, 20.991], [7.527, 5.465, 17.026], [5.802, 3.914, 24.238], [4.72, 0.398, 20.579], [7.272, 7.414, 22.853], [4.742, 4.074, 20.54], [2.021, 0.412, 22.846], [9.8, 0.414, 22.66], [9.76, 2.164, 24.615], [6.947, 9.164, 24.666], [2.018, 3.916, 22.841], [3.136, 9.162, 23.13], [4.505, 9.165, 24.603], [10.474, 0.078, 20.636], [10.249, 8.537, 17.453], [0.555, 0.412, 24.241], [9.799, 3.916, 22.661], [5.798, 7.413, 24.239], [9.376, 1.634, 17.259], [0.556, 3.913, 24.242], [5.94, 5.805, 20.694], [0.553, 7.411, 24.244], [8.648, 9.129, 21.023], [1.702, 5.659, 24.664], [3.59, 7.069, 18.846], [1.703, 2.166, 24.657], [4.006, 9.283, 17.505], [3.401, 2.164, 21.059], [7.315, 2.422, 19.291], [3.138, 5.664, 23.133], [8.388, 9.164, 23.142], [4.505, 2.165, 24.602], [9.984, 3.814, 20.537], [6.946, 2.164, 24.662], [6.142, 7.523, 18.714], [0.592, 2.124, 15.177], [8.39, 2.164, 23.141], [10.155, 7.378, 20.564], [3.137, 2.165, 23.128], [5.857, 2.213, 20.616], [8.617, 2.177, 20.883], [9.8, 7.411, 22.66], [0.698, 5.553, 20.547], [2.09, 5.696, 19.068], [7.632, 9.132, 19.234], [4.547, 7.412, 22.65], [5.746, 4.543, 12.392], [5.84, 0.456, 15.943], [1.609, 0.236, 19.144], [6.924, 3.49, 14.797], [3.94, 1.034, 18.796], [6.005, 4.084, 16.571], [6.969, 2.466, 17.175], [8.294, 0.498, 14.75], [9.711, 6.997, 16.381], [2.674, 0.13, 17.517], [7.812, 2.13, 12.516], [3.299, 3.987, 19.15], [1.324, 0.431, 14.455], [7.662, 0.665, 16.548], [7.855, 6.056, 12.096], [3.118, 5.362, 15.563], [10.382, 9.558, 14.327], [5.989, 9.32, 20.452], [8.237, 9.42, 17.032], [3.406, 7.234, 15.778], [4.734, 7.549, 17.206], [0.212, 2.844, 16.85], [6.289, 2.932, 13.221], [3.27, 0.334, 15.301], [9.684, 9.815, 18.952], [7.134, 0.51, 18.636], [0.839, 7.387, 18.718]]}, "run_times": ["melt and quench of 2 cells with the learned potential PET-MAD, 64 runs (171 atoms): 2,475 to 5,397 s each on 4 vCPUs (AMD EPYC, Intel Xeon).", "r²SCAN relaxation, 128 runs (171 atoms): 139 to 2,448 s each on 16 vCPUs (AMD EPYC, Intel Xeon).", "HSE06 single point, 4 runs (171 atoms): 484 to 1,053 s each on 16 vCPUs (AMD EPYC, Intel Xeon)."]}